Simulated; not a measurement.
{"formula": "MoNi6Pd", "space_group": "P4/mmm", "property": "relaxed structure and formation energy", "method": {"name": "r²SCAN", "program": "dft", "known_error": "On magnetic metals in our tests, it missed measured formation enthalpies by 0.08 eV per atom and volumes by 2% on average. Its competing phases and elements may have used any of our builds. Put on one zero, their energies agreed within 0.13 meV per atom in nine of ten, but about one magnetic run in fifty ended in another state."}, "notes": ["A learned potential took the relaxation's first steps, and DFT finished it. No distortion of lower symmetry was looked for, except any that an order of spins or orbitals brings, so the crystal may be unstable against one.", "The hull is built from a list of measured and predicted phases of these elements, in the same method. Most of those were relaxed by a learned potential and then loosely by DFT, which in a few left the potential's cell as it was.", "In our tests the cohesive energies of 22 transition metals missed by 0.4 eV per atom on average, and a compound carries its elements' errors in proportion.", "The states at the Fermi level are averaged over about 0.1 eV.", "A label such as Ni1 counts that element's sites, in the structure's order.", "The formation energy is relative to bcc Mo, ferromagnetic fcc Ni and fcc Pd (ferromagnetic in r²SCAN, unlike the real metal; the moments lower that metal by about 10 meV per Pd atom).", "Our list of phases has no other structure of this formula, so none was compared.", "r²SCAN can give a metal moments that are too large, or that the real one lacks, and can choose the wrong order."], "structure": {"cell": {"a": 3.596, "c": 7.188}, "sites": [["Mo", "1a", 0, 0, 0], ["Ni", "1c", 0.5, 0.5, 0], ["Ni", "1d", 0.5, 0.5, 0.5], ["Ni", "4i", 0, 0.5, 0.241], ["Pd", "1b", 0, 0, 0.5]], "relaxed_in": "r²SCAN", "before_relaxation": {"source": "a calculated one from the Alexandria database", "space_group": "P4/mmm", "cell": {"a": 3.637, "c": 7.266}, "sites": [["Mo", "1a", 0, 0, 0], ["Ni", "1c", 0.5, 0.5, 0], ["Ni", "1d", 0.5, 0.5, 0.5], ["Ni", "4i", 0, 0.5, 0.2415], ["Pd", "1b", 0, 0, 0.5]]}}, "values": {"formation_energy_eV_per_atom": 0.015, "energy_above_hull_meV_per_atom": 52, "cohesive_energy_eV_per_atom": 4.69, "band_gap_eV": 0.0, "states_at_fermi_level_per_eV_per_atom": 0.57, "unenhanced_sommerfeld_coefficient_mJ_per_K2_per_mol_of_atoms": 1.34, "density_g_per_cm3": 9.91, "volume_Å3_per_atom": 11.62, "magnetic_order": "antiferromagnetic", "kind_of_order_is_decided_in_this_method": true, "net_moment_μB_per_formula_unit": 0.0, "dimensions_of_bonding": 3, "is_polar": false, "nearest_neighbours_Å": {"Mo–Ni": 2.5, "Ni–Ni": 2.5, "Ni–Pd": 2.54}, "neighbours": {"Mo": "12 Ni (8 at 2.50 and 4 at 2.54 Å) [cuboctahedron]", "Ni1": "8 Ni at 2.50 Å and 4 Mo at 2.54 Å [cuboctahedron]", "Ni2": "4 Pd at 2.54 Å and 8 Ni at 2.59 Å [cuboctahedron]", "Ni3": "2 Mo at 2.50 Å, 8 Ni (2 at 2.50, 4 at 2.54 and 2 at 2.59 Å) and 2 Pd at 2.59 Å [cuboctahedron]", "Pd": "12 Ni (4 at 2.54 and 8 at 2.59 Å) [cuboctahedron]"}, "shortest_distances_of_other_pairs_Å": {"Mo–Pd": 3.59, "Mo–Mo": 3.6, "Pd–Pd": 3.6}, "lowest_mixture_of_other_formulas": [{"formula": "MoNi3", "space_group": "Pmmn", "share_of_atoms": 0.438, "formation_energy_eV_per_atom": -0.054, "structure_is_from": "the Materials Project"}, {"formula": "Ni", "share_of_atoms": 0.422}, {"formula": "MoPd8", "space_group": "I4/mmm", "share_of_atoms": 0.141, "formation_energy_eV_per_atom": -0.092, "structure_is_from": "Alexandria"}], "energy_above_that_mixture_meV_per_atom": 52}, "run_times": {"relaxation_and_ground_state": ["The learned potential PET-OMat, first guess at the structure, which DFT may not use (8 atoms): 8 s on 4 vCPUs (AMD EPYC).", "r²SCAN single point, 13 runs: from 9 s (8 atoms, 486 k-points, light settings) to 58 s (16 atoms, 256 k-points, spin-polarised, light settings) on 4 vCPUs (AMD EPYC), summing to 5.2 min.", "r²SCAN single point, 3 runs (16 atoms, spin-polarised): from 14 s (256 k-points, light settings) to 35 s (512 k-points) on 16 vCPUs (AMD EPYC), summing to 65 s.", "r²SCAN relaxation, 5 runs: from 10 s (8 atoms, 968 k-points, 4 steps) to 28 s (16 atoms, 210 k-points, spin-polarised, 5 steps) on 16 vCPUs (AMD EPYC), summing to 94 s.", "r²SCAN single point (16 atoms, 243 k-points, spin-polarised, light settings): 68 s on 4 vCPUs (AMD EPYC).", "r²SCAN single point with band energies (16 atoms, 512 k-points, bands at 211 k-points, spin-polarised): 66 s on 16 vCPUs (AMD EPYC).", "Together these used 86 vCPU-minutes."]}}